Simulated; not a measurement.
{"series": "Ions by the loss of O from RhOBrₙ, in the gas", "what_changes": "the number of Br ligands, n", "about": "These values are gathered from the members' own records, and the series may have further members that aren't given here. A pair of members is compared in the methods that have both. The methods disagree on it if two put it in opposite orders, each by more than any stated margin, and it's otherwise too close to tell if one is within that margin. Signs are counted likewise. A percentage is null where the mean size is within the margin. Agreement between methods doesn't show that they're right.", "quantities": [{"quantity": "the threshold at 0 K of dissociative attachment, with the electron on what is lost, in eV", "methods_and_checks": ["A threshold is the least energy that an electron has to bring for the parts at rest, with no barrier or resonance calculated, and a negative one means that the step gives out energy. Single points in PySCF, in a triple-zeta basis with diffuse functions (quadruple zeta for CCSD(T)), on ωB97X-D3(BJ) structures, with a shared spin–orbit shift and, unless the value is vertical, zero-point energy. A member may never have been made. Each ion has the lowest form that any start reached. Other isomers weren't searched for, and may lie lower. Thresholds of attachment aren't checked against measurements."], "members": [{"member": "e⁻ + RhO → Rh + O⁻", "note": "The doublet of Rh lies too close to its quartet to be sure of its spin. One determinant may give only part of the spin–orbit lowering of the free Rh, so thresholds that produce it may be too high.", "ωB97M-V": 2.58, "PBE0-D3(BJ)": 2.6, "r²SCAN-D4": 2.92, "B2GP-PLYP-D3(BJ)": 2.89, "CCSD(T)": 2.72}, {"member": "e⁻ + RhOBr → RhBr + O⁻", "note": "ωB97M-V is 0.50 eV from CCSD(T) for this value, so the main value is unsure. CCSD(T) is unsure, since its triples move it by 0.63 eV for this value.", "ωB97M-V": 2.02, "PBE0-D3(BJ)": 2.32, "r²SCAN-D4": 2.8, "B2GP-PLYP-D3(BJ)": 2.66, "CCSD(T)": 2.52}, {"member": "e⁻ + RhOBr2 → RhBr2 + O⁻", "note": "ωB97M-V is 0.66 eV from CCSD(T) for this value, so the main value is unsure. CCSD(T) is unsure, since its triples move it by 0.80 eV for this value.", "ωB97M-V": 1.75, "PBE0-D3(BJ)": 2.1, "r²SCAN-D4": 2.64, "B2GP-PLYP-D3(BJ)": 2.83, "CCSD(T)": 2.41}], "agreement": {"margin": 0.05, "all methods": {"on_each_member's_sign": {"agree": 3, "disagree": 0}, "on_each_pair's_order": {"agree": 2, "disagree": 1}}, "PBE0-D3(BJ) against ωB97M-V": {"on_each_member's_sign": {"agree": 3, "disagree": 0}, "on_each_pair's_order": {"agree": 3, "disagree": 0}, "mean_difference": 0.223, "mean_absolute_difference_as_percent_of_the_mean_size": 10.6, "mean_absolute_difference_in_changes_between_members_as_percent_of_their_mean_size": 39.8}, "r²SCAN-D4 against ωB97M-V": {"on_each_member's_sign": {"agree": 3, "disagree": 0}, "on_each_pair's_order": {"agree": 3, "disagree": 0}, "mean_difference": 0.67, "mean_absolute_difference_as_percent_of_the_mean_size": 31.7, "mean_absolute_difference_in_changes_between_members_as_percent_of_their_mean_size": 66.3}, "B2GP-PLYP-D3(BJ) against ωB97M-V": {"on_each_member's_sign": {"agree": 3, "disagree": 0}, "on_each_pair's_order": {"agree": 2, "disagree": 1}, "mean_difference": 0.677, "mean_absolute_difference_as_percent_of_the_mean_size": 32.0, "mean_absolute_difference_in_changes_between_members_as_percent_of_their_mean_size": 92.8}, "CCSD(T) against ωB97M-V": {"on_each_member's_sign": {"agree": 3, "disagree": 0}, "on_each_pair's_order": {"agree": 3, "disagree": 0}, "mean_difference": 0.433, "mean_absolute_difference_as_percent_of_the_mean_size": 20.5, "mean_absolute_difference_in_changes_between_members_as_percent_of_their_mean_size": 62.7}}}, {"quantity": "the threshold at 0 K of dissociative ionisation, in eV", "methods_and_checks": ["A threshold is the least energy that an electron has to bring for the parts at rest, with no barrier or resonance calculated, and a negative one means that the step gives out energy. Single points in PySCF, in a triple-zeta basis with diffuse functions (quadruple zeta for CCSD(T)), on ωB97X-D3(BJ) structures, with a shared spin–orbit shift and, unless the value is vertical, zero-point energy. A member may never have been made. Each ion has the lowest form that any start reached. Other isomers weren't searched for, and may lie lower. The check that follows covers only the members that are marked as within it. On 16 measured thresholds of dissociative ionisation (of halomethanes, three hydrides and three carbonyls), ωB97M-V is off by a mean of 0.25 eV (2.1%), which passes the limit of 3% that was set beforehand, as do its trends."], "members": [{"member": "e⁻ + RhO → Rh⁺ + O + 2 e⁻", "note": "ωB97M-V is 0.40 eV from CCSD(T) for this value, so the main value is unsure. CCSD(T) is unsure, since its triples move it by 0.83 eV for this value. Its own record has more doubts.", "ωB97M-V": 11.16, "PBE0-D3(BJ)": 11.49, "r²SCAN-D4": 12.11, "B2GP-PLYP-D3(BJ)": 11.66, "CCSD(T)": 11.55}, {"member": "e⁻ + RhOBr → RhBr⁺ + O + 2 e⁻", "note": "ωB97M-V is 0.37 eV from CCSD(T) for this value, so the main value is unsure. CCSD(T) is unsure, since its triples move it by 0.76 eV for this value.", "ωB97M-V": 12.26, "PBE0-D3(BJ)": 12.34, "r²SCAN-D4": 12.83, "B2GP-PLYP-D3(BJ)": 12.78, "CCSD(T)": 12.63}, {"member": "e⁻ + RhOBr2 → RhBr2⁺ + O + 2 e⁻", "note": "The methods disagree on the spin of RhBr2⁺: the singlet is lower in B2GP-PLYP-D3(BJ), by up to 0.17 eV. The relaxed RhBr2⁺ is taken as the triplet in every method. The methods disagree on the spin of RhBr2⁺: the quintet is lower in PBE0-D3(BJ) and r²SCAN-D4, by up to 0.16 eV. The relaxed RhBr2⁺ is taken as the triplet in every method. Its own record has more doubts.", "ωB97M-V": 12.91, "PBE0-D3(BJ)": 13.01, "r²SCAN-D4": 13.49, "B2GP-PLYP-D3(BJ)": 13.7, "CCSD(T)": 13.29}], "agreement": {"margin": 0.05, "all methods": {"on_each_member's_sign": {"agree": 3, "disagree": 0}, "on_each_pair's_order": {"agree": 3, "disagree": 0}}, "PBE0-D3(BJ) against ωB97M-V": {"on_each_member's_sign": {"agree": 3, "disagree": 0}, "on_each_pair's_order": {"agree": 3, "disagree": 0}, "mean_difference": 0.17, "mean_absolute_difference_as_percent_of_the_mean_size": 1.4, "mean_absolute_difference_in_changes_between_members_as_percent_of_their_mean_size": 14.3}, "r²SCAN-D4 against ωB97M-V": {"on_each_member's_sign": {"agree": 3, "disagree": 0}, "on_each_pair's_order": {"agree": 3, "disagree": 0}, "mean_difference": 0.7, "mean_absolute_difference_as_percent_of_the_mean_size": 5.8, "mean_absolute_difference_in_changes_between_members_as_percent_of_their_mean_size": 21.7}, "B2GP-PLYP-D3(BJ) against ωB97M-V": {"on_each_member's_sign": {"agree": 3, "disagree": 0}, "on_each_pair's_order": {"agree": 3, "disagree": 0}, "mean_difference": 0.603, "mean_absolute_difference_as_percent_of_the_mean_size": 5.0, "mean_absolute_difference_in_changes_between_members_as_percent_of_their_mean_size": 16.6}, "CCSD(T) against ωB97M-V": {"on_each_member's_sign": {"agree": 3, "disagree": 0}, "on_each_pair's_order": {"agree": 3, "disagree": 0}, "mean_difference": 0.38, "mean_absolute_difference_as_percent_of_the_mean_size": 3.1, "mean_absolute_difference_in_changes_between_members_as_percent_of_their_mean_size": 1.1}}}, {"quantity": "the threshold at 0 K of dissociative attachment, with the electron on what remains, in eV", "methods_and_checks": ["A threshold is the least energy that an electron has to bring for the parts at rest, with no barrier or resonance calculated, and a negative one means that the step gives out energy. Single points in PySCF, in a triple-zeta basis with diffuse functions (quadruple zeta for CCSD(T)), on ωB97X-D3(BJ) structures, with a shared spin–orbit shift and, unless the value is vertical, zero-point energy. A member may never have been made. Each ion has the lowest form that any start reached. Other isomers weren't searched for, and may lie lower. Thresholds of attachment aren't checked against measurements."], "members": [{"member": "e⁻ + RhO → Rh⁻ + O", "note": "One determinant may give only part of the spin–orbit lowering of the free Rh⁻, so thresholds that produce it may be too high.", "ωB97M-V": 3.04, "PBE0-D3(BJ)": 3.05, "r²SCAN-D4": 3.4, "B2GP-PLYP-D3(BJ)": 3.29, "CCSD(T)": 2.98}, {"member": "e⁻ + RhOBr → RhBr⁻ + O", "note": "ωB97M-V is 0.38 eV from CCSD(T) for this value, so the main value is unsure. CCSD(T) is unsure, since its triples move it by 0.64 eV for this value. Its own record has more doubts.", "ωB97M-V": 1.89, "PBE0-D3(BJ)": 2.14, "r²SCAN-D4": 2.61, "B2GP-PLYP-D3(BJ)": 2.37, "CCSD(T)": 2.27}, {"member": "e⁻ + RhOBr2 → RhBr2⁻ + O", "note": "ωB97M-V is 0.59 eV from CCSD(T) for this value, so the main value is unsure. CCSD(T) is unsure, since its triples move it by 1.03 eV for this value.", "ωB97M-V": -0.33, "PBE0-D3(BJ)": 0.16, "r²SCAN-D4": 0.86, "B2GP-PLYP-D3(BJ)": 0.62, "CCSD(T)": 0.26}], "agreement": {"margin": 0.05, "all methods": {"on_each_member's_sign": {"agree": 2, "disagree": 1}, "on_each_pair's_order": {"agree": 3, "disagree": 0}}, "PBE0-D3(BJ) against ωB97M-V": {"on_each_member's_sign": {"agree": 2, "disagree": 1}, "on_each_pair's_order": {"agree": 3, "disagree": 0}, "mean_difference": 0.25, "mean_absolute_difference_as_percent_of_the_mean_size": 14.3, "mean_absolute_difference_in_changes_between_members_as_percent_of_their_mean_size": 14.2}, "r²SCAN-D4 against ωB97M-V": {"on_each_member's_sign": {"agree": 2, "disagree": 1}, "on_each_pair's_order": {"agree": 3, "disagree": 0}, "mean_difference": 0.757, "mean_absolute_difference_as_percent_of_the_mean_size": 43.2, "mean_absolute_difference_in_changes_between_members_as_percent_of_their_mean_size": 24.6}, "B2GP-PLYP-D3(BJ) against ωB97M-V": {"on_each_member's_sign": {"agree": 2, "disagree": 1}, "on_each_pair's_order": {"agree": 3, "disagree": 0}, "mean_difference": 0.56, "mean_absolute_difference_as_percent_of_the_mean_size": 31.9, "mean_absolute_difference_in_changes_between_members_as_percent_of_their_mean_size": 20.8}, "CCSD(T) against ωB97M-V": {"on_each_member's_sign": {"agree": 2, "disagree": 1}, "on_each_pair's_order": {"agree": 3, "disagree": 0}, "mean_difference": 0.303, "mean_absolute_difference_as_percent_of_the_mean_size": 19.6, "mean_absolute_difference_in_changes_between_members_as_percent_of_their_mean_size": 19.3}}}]}